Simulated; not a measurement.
{"material": "amorphous Ba₀.₇Ti₀.₃O₁.₃ on 4H-SiC", "family": "amorphous insulators on GaN and silicon carbide", "design": {"channel": "4H-SiC", "host": "Ba", "guest": "Ti", "share": 0.3, "nitrogen": 0}, "what": "one periodic stack of amorphous Ba₀.₇Ti₀.₃O₁.₃ and 4H-SiC(0001), with two interfaces", "formula": "Ba28Ti12C120H24O64Si120", "method": "Quenched from the melt with the learned potential PET-MAD, and partly relaxed in r²SCAN with the channel's inner planes held. The barriers use this stack's line-up, HSE06 edges for the channel, and dielectric-dependent PBE0 edges for the vibrating glass. The channel is two mirrored halves, whose backs are capped with hydrogen and face each other across a gap.", "check_against_measurements": {"summary": "Barriers for holes were compared with 18 photoemission values from three groups, mostly of simple oxides on GaN. A change of insulator within one group's values was 0.63 eV off, against 1.03 eV for predicting no change, but among the metal oxides alone it was hardly better than predicting no change. Barriers for electrons failed the same check (1.6 eV off, no better than no change), and oxynitrides, the interface's own dipole and the other properties are unchecked.", "properties": {"barrier for holes": {"bar": "missed, with an error in a change of 0.63 eV, where 0.5 was allowed and predicting no change gives 1.03", "least_change_taken_as_resolved": "0.65 eV"}}, "failed": {"barrier for electrons": "an error in a change of 1.63 eV, against a bar of 0.50 and 1.60 for predicting no change"}}, "known_limit": "Against 12 measured cases on GaN and SiC, ten of this method's conduction edges were within about 0.8 eV, as often high as low. MgO's was about 3 eV too low, and that of an oxide of Al and Ti 1.5 eV too high. So a change in the barrier for electrons between insulators was no better than predicting none.", "caveats": ["By our own rule, a cell is partly crystallised if its cations' strongest Bragg peak is over half a perfect crystal's. Glassy ones have 0.15 to 0.4 of it, and some lie between.", "The hybrid's gaps of these glasses can miss those of real films by about 2 eV either way. Silica's is 9.9 eV against a measured 8.9 (Afanas'ev and Stesmans, 2000), and MgO's barriers on GaN are 2.3 eV for holes and 0.1 for electrons, against a measured 1.2 and 2.8 (Supardan and colleagues, 2019)."], "quench_ps": 13.8, "partly_crystallised": false, "strongest_bragg_peak_of_the_cations": 0.328, "barriers_ev": {"electrons": 0.974, "holes": 1.064}, "r2scan_gap_at_one_k_point_ev": 1.783, "largest_force_left_ev_angstrom": 0.228, "structure_from_learned_potential": {"lattice_angstrom": [[9.228, 5.328, 0.0], [-9.228, 5.328, 0.0], [0.0, 0.0, 51.094]], "sites_fractional": [["Si", 0.0059, 0.5029, 0.5371], ["Si", 0.1611, 0.8322, 0.5372], ["Si", 0.0006, 0.0101, 0.5358], ["Si", 0.1678, 0.336, 0.5359], ["Si", 0.3327, 0.6647, 0.5363], ["Si", 0.3345, 0.1675, 0.5355], ["Si", 0.4975, 0.4997, 0.5375], ["Si", 0.6715, 0.8355, 0.538], ["Si", 0.4956, 0.9961, 0.5395], ["Si", 0.6659, 0.3327, 0.536], ["Si", 0.8327, 0.6674, 0.5287], ["Si", 0.8332, 0.1731, 0.5372], ["C", 0.1673, 0.6688, 0.5242], ["C", 0.331, 0.9981, 0.5249], ["C", 0.1689, 0.1698, 0.5233], ["C", 0.3349, 0.5005, 0.5236], ["C", 0.5018, 0.8331, 0.5254], ["C", 0.5017, 0.3361, 0.5245], ["C", 0.6642, 0.6652, 0.5243], ["C", 0.8327, 0.005, 0.5244], ["C", 0.663, 0.1652, 0.5247], ["C", 0.836, 0.5005, 0.5242], ["C", 0.9975, 0.8381, 0.5239], ["C", 0.0009, 0.3358, 0.524], ["Si", 0.1673, 0.6669, 0.4873], ["Si", 0.3335, 0.9993, 0.4876], ["Si", 0.167, 0.1674, 0.4868], ["Si", 0.3335, 0.4999, 0.487], ["Si", 0.5005, 0.834, 0.488], ["Si", 0.4999, 0.3336, 0.4872], ["Si", 0.665, 0.6664, 0.4865], ["Si", 0.8328, 0.0015, 0.4874], ["Si", 0.6652, 0.1654, 0.4876], ["Si", 0.834, 0.4992, 0.4864], ["Si", 0.0004, 0.8351, 0.4863], ["Si", 0.0003, 0.3337, 0.4872], ["C", 0.1667, 0.5, 0.4749], ["C", 0.3333, 0.8333, 0.4749], ["C", 0.1667, 1.0, 0.4749], ["C", 0.3333, 0.3333, 0.4749], ["C", 0.5, 0.6667, 0.4749], ["C", 0.5, 0.1667, 0.4749], ["C", 0.6667, 0.5, 0.4749], ["C", 0.8333, 0.8333, 0.4749], ["C", 0.6667, 1.0, 0.4749], ["C", 0.8333, 0.3333, 0.4749], ["C", 0.0, 0.6667, 0.4749], ["C", 0.0, 0.1667, 0.4749], ["Si", 0.1667, 0.5, 0.4378], ["Si", 0.3333, 0.8333, 0.4378], ["Si", 0.1667, 1.0, 0.4378], ["Si", 0.3333, 0.3333, 0.4378], ["Si", 0.5, 0.6667, 0.4378], ["Si", 0.5, 0.1667, 0.4378], ["Si", 0.6667, 0.5, 0.4378], ["Si", 0.8333, 0.8333, 0.4378], ["Si", 0.6667, 1.0, 0.4378], ["Si", 0.8333, 0.3333, 0.4378], ["Si", 0.0, 0.6667, 0.4378], ["Si", 0.0, 0.1667, 0.4378], ["C", 0.1667, 0.6667, 0.4254], ["C", 0.3333, 0.0, 0.4254], ["C", 0.1667, 0.1667, 0.4254], ["C", 0.3333, 0.5, 0.4254], ["C", 0.5, 0.8333, 0.4254], ["C", 0.5, 0.3333, 0.4254], ["C", 0.6667, 0.6667, 0.4254], ["C", 0.8333, 0.0, 0.4254], ["C", 0.6667, 0.1667, 0.4254], ["C", 0.8333, 0.5, 0.4254], ["C", 0.0, 0.8333, 0.4254], ["C", 0.0, 0.3333, 0.4254], ["Si", 0.1667, 0.6667, 0.3885], ["Si", 0.3333, 0.0, 0.3885], ["Si", 0.1667, 0.1667, 0.3885], ["Si", 0.3333, 0.5, 0.3885], ["Si", 0.5, 0.8333, 0.3885], ["Si", 0.5, 0.3333, 0.3885], ["Si", 0.6667, 0.6667, 0.3885], ["Si", 0.8333, 0.0, 0.3885], ["Si", 0.6667, 0.1667, 0.3885], ["Si", 0.8333, 0.5, 0.3885], ["Si", 0.0, 0.8333, 0.3885], ["Si", 0.0, 0.3333, 0.3885], ["C", 1.0, 0.5, 0.3763], ["C", 0.1667, 0.8333, 0.3763], ["C", 0.0, 0.0, 0.3763], ["C", 0.1667, 0.3333, 0.3763], ["C", 0.3333, 0.6667, 0.3763], ["C", 0.3333, 0.1667, 0.3763], ["C", 0.5, 0.5, 0.3763], ["C", 0.6667, 0.8333, 0.3763], ["C", 0.5, 1.0, 0.3763], ["C", 0.6667, 0.3333, 0.3763], ["C", 0.8333, 0.6667, 0.3763], ["C", 0.8333, 0.1667, 0.3763], ["Si", 1.0, 0.5, 0.3392], ["Si", 0.1667, 0.8333, 0.3392], ["Si", 0.0, 0.0, 0.3392], ["Si", 0.1667, 0.3333, 0.3392], ["Si", 0.3333, 0.6667, 0.3392], ["Si", 0.3333, 0.1667, 0.3392], ["Si", 0.5, 0.5, 0.3392], ["Si", 0.6667, 0.8333, 0.3392], ["Si", 0.5, 1.0, 0.3392], ["Si", 0.6667, 0.3333, 0.3392], ["Si", 0.8333, 0.6667, 0.3392], ["Si", 0.8333, 0.1667, 0.3392], ["C", 0.1667, 0.6667, 0.3269], ["C", 0.3333, 0.0, 0.3269], ["C", 0.1667, 0.1667, 0.3269], ["C", 0.3333, 0.5, 0.3269], ["C", 0.5, 0.8333, 0.3269], ["C", 0.5, 0.3333, 0.3269], ["C", 0.6667, 0.6667, 0.3269], ["C", 0.8333, 0.0, 0.3269], ["C", 0.6667, 0.1667, 0.3269], ["C", 0.8333, 0.5, 0.3269], ["C", 0.0, 0.8333, 0.3269], ["C", 0.0, 0.3333, 0.3269], ["H", 0.1667, 0.6667, 0.3059], ["H", 0.3333, 0.0, 0.3059], ["H", 0.1667, 0.1667, 0.3059], ["H", 0.3333, 0.5, 0.3059], ["H", 0.5, 0.8333, 0.3059], ["H", 0.5, 0.3333, 0.3059], ["H", 0.6667, 0.6667, 0.3059], ["H", 0.8333, 0.0, 0.3059], ["H", 0.6667, 0.1667, 0.3059], ["H", 0.8333, 0.5, 0.3059], ["H", 0.0, 0.8333, 0.3059], ["H", 0.0, 0.3333, 0.3059], ["Si", 0.0003, 0.5026, 0.9997], ["Si", 0.1719, 0.8347, 0.9988], ["Si", 0.9993, 0.9997, 0.9995], ["Si", 0.1677, 0.3355, 0.0013], ["Si", 0.3337, 0.6669, 0.9995], ["Si", 0.3353, 0.1643, 0.0004], ["Si", 0.5017, 0.5004, 0.9982], ["Si", 0.6674, 0.8331, 0.9984], ["Si", 0.4982, 0.999, 0.999], ["Si", 0.6661, 0.3324, 0.0106], ["Si", 0.8276, 0.6655, 0.9987], ["Si", 0.8369, 0.1742, 0.9984], ["C", 0.1674, 0.6671, 0.0121], ["C", 0.3351, 0.0007, 0.0126], ["C", 0.168, 0.1666, 0.012], ["C", 0.3356, 0.5013, 0.0117], ["C", 0.5004, 0.834, 0.0115], ["C", 0.4984, 0.3331, 0.0128], ["C", 0.6648, 0.6663, 0.0121], ["C", 0.8342, 0.0035, 0.0111], ["C", 0.6663, 0.1642, 0.0123], ["C", 0.8333, 0.5015, 0.0129], ["C", 0.0, 0.8321, 0.0107], ["C", 0.0014, 0.3365, 0.0124], ["Si", 0.1673, 0.6669, 0.049], ["Si", 0.3331, 0.9993, 0.0493], ["Si", 0.1662, 0.1659, 0.0492], ["Si", 0.3342, 0.5013, 0.049], ["Si", 0.4996, 0.8329, 0.0487], ["Si", 0.4984, 0.3336, 0.0503], ["Si", 0.6662, 0.6672, 0.0488], ["Si", 0.8337, 0.0005, 0.0485], ["Si", 0.6665, 0.1643, 0.0501], ["Si", 0.8348, 0.502, 0.0503], ["Si", 0.9998, 0.8333, 0.0485], ["Si", 0.0006, 0.3338, 0.0492], ["C", 0.1667, 0.5, 0.0615], ["C", 0.3333, 0.8333, 0.0615], ["C", 0.1667, 1.0, 0.0615], ["C", 0.3333, 0.3333, 0.0615], ["C", 0.5, 0.6667, 0.0615], ["C", 0.5, 0.1667, 0.0615], ["C", 0.6667, 0.5, 0.0615], ["C", 0.8333, 0.8333, 0.0615], ["C", 0.6667, 1.0, 0.0615], ["C", 0.8333, 0.3333, 0.0615], ["C", 0.0, 0.6667, 0.0615], ["C", 0.0, 0.1667, 0.0615], ["Si", 0.1667, 0.5, 0.0986], ["Si", 0.3333, 0.8333, 0.0986], ["Si", 0.1667, 1.0, 0.0986], ["Si", 0.3333, 0.3333, 0.0986], ["Si", 0.5, 0.6667, 0.0986], ["Si", 0.5, 0.1667, 0.0986], ["Si", 0.6667, 0.5, 0.0986], ["Si", 0.8333, 0.8333, 0.0986], ["Si", 0.6667, 1.0, 0.0986], ["Si", 0.8333, 0.3333, 0.0986], ["Si", 0.0, 0.6667, 0.0986], ["Si", 0.0, 0.1667, 0.0986], ["C", 0.1667, 0.6667, 0.1109], ["C", 0.3333, 0.0, 0.1109], ["C", 0.1667, 0.1667, 0.1109], ["C", 0.3333, 0.5, 0.1109], ["C", 0.5, 0.8333, 0.1109], ["C", 0.5, 0.3333, 0.1109], ["C", 0.6667, 0.6667, 0.1109], ["C", 0.8333, 0.0, 0.1109], ["C", 0.6667, 0.1667, 0.1109], ["C", 0.8333, 0.5, 0.1109], ["C", 0.0, 0.8333, 0.1109], ["C", 0.0, 0.3333, 0.1109], ["Si", 0.1667, 0.6667, 0.1478], ["Si", 0.3333, 0.0, 0.1478], ["Si", 0.1667, 0.1667, 0.1478], ["Si", 0.3333, 0.5, 0.1478], ["Si", 0.5, 0.8333, 0.1478], ["Si", 0.5, 0.3333, 0.1478], ["Si", 0.6667, 0.6667, 0.1478], ["Si", 0.8333, 0.0, 0.1478], ["Si", 0.6667, 0.1667, 0.1478], ["Si", 0.8333, 0.5, 0.1478], ["Si", 0.0, 0.8333, 0.1478], ["Si", 0.0, 0.3333, 0.1478], ["C", 1.0, 0.5, 0.1601], ["C", 0.1667, 0.8333, 0.1601], ["C", 0.0, 0.0, 0.1601], ["C", 0.1667, 0.3333, 0.1601], ["C", 0.3333, 0.6667, 0.1601], ["C", 0.3333, 0.1667, 0.1601], ["C", 0.5, 0.5, 0.1601], ["C", 0.6667, 0.8333, 0.1601], ["C", 0.5, 1.0, 0.1601], ["C", 0.6667, 0.3333, 0.1601], ["C", 0.8333, 0.6667, 0.1601], ["C", 0.8333, 0.1667, 0.1601], ["Si", 1.0, 0.5, 0.1971], ["Si", 0.1667, 0.8333, 0.1971], ["Si", 0.0, 0.0, 0.1971], ["Si", 0.1667, 0.3333, 0.1971], ["Si", 0.3333, 0.6667, 0.1971], ["Si", 0.3333, 0.1667, 0.1971], ["Si", 0.5, 0.5, 0.1971], ["Si", 0.6667, 0.8333, 0.1971], ["Si", 0.5, 1.0, 0.1971], ["Si", 0.6667, 0.3333, 0.1971], ["Si", 0.8333, 0.6667, 0.1971], ["Si", 0.8333, 0.1667, 0.1971], ["C", 0.1667, 0.6667, 0.2095], ["C", 0.3333, 0.0, 0.2095], ["C", 0.1667, 0.1667, 0.2095], ["C", 0.3333, 0.5, 0.2095], ["C", 0.5, 0.8333, 0.2095], ["C", 0.5, 0.3333, 0.2095], ["C", 0.6667, 0.6667, 0.2095], ["C", 0.8333, 0.0, 0.2095], ["C", 0.6667, 0.1667, 0.2095], ["C", 0.8333, 0.5, 0.2095], ["C", 0.0, 0.8333, 0.2095], ["C", 0.0, 0.3333, 0.2095], ["H", 0.1667, 0.6667, 0.2304], ["H", 0.3333, 0.0, 0.2304], ["H", 0.1667, 0.1667, 0.2304], ["H", 0.3333, 0.5, 0.2304], ["H", 0.5, 0.8333, 0.2304], ["H", 0.5, 0.3333, 0.2304], ["H", 0.6667, 0.6667, 0.2304], ["H", 0.8333, 0.0, 0.2304], ["H", 0.6667, 0.1667, 0.2304], ["H", 0.8333, 0.5, 0.2304], ["H", 0.0, 0.8333, 0.2304], ["H", 0.0, 0.3333, 0.2304], ["O", 0.1126, 0.109, 0.7756], ["Ti", 0.7082, 0.014, 0.7213], ["Ba", 0.7881, 0.0196, 0.932], ["O", 0.1603, 0.187, 0.9206], ["Ba", 0.9068, 0.8028, 0.597], ["Ba", 0.1275, 0.8574, 0.743], ["O", 0.2755, 0.7382, 0.7655], ["Ba", 0.5645, 0.647, 0.7302], ["O", 0.1979, 0.8424, 0.9675], ["O", 0.3774, 0.0764, 0.7512], ["O", 0.0554, 0.5504, 0.8241], ["Ba", 0.2607, 0.7864, 0.6029], ["O", 0.1086, 0.8422, 0.801], ["O", 0.2249, 0.7472, 0.9203], ["O", 0.3003, 0.485, 0.7411], ["O", 0.833, 0.1961, 0.5689], ["O", 0.7729, 0.5666, 0.8424], ["O", 0.5604, 0.8694, 0.7038], ["O", 0.0144, 0.0324, 0.5674], ["O", 0.6792, 0.3427, 0.5681], ["Ba", 0.4392, 0.0816, 0.7044], ["O", 0.5002, 0.4793, 0.9671], ["O", 0.4678, 0.2726, 0.6614], ["Ti", 0.1904, 0.5742, 0.7472], ["O", 0.0133, 0.0136, 0.9666], ["O", 0.3803, 0.6208, 0.6165], ["O", 0.8569, 0.9763, 0.7193], ["Ti", 0.1207, 0.0264, 0.8065], ["O", 0.856, 0.9974, 0.6412], ["Ba", 0.9917, 0.7738, 0.9323], ["O", 0.7787, 0.4966, 0.6718], ["O", 0.6961, 0.8285, 0.5687], ["Ba", 0.2807, 0.5722, 0.6743], ["O", 0.6184, 0.7772, 0.8097], ["O", 0.8129, 0.6448, 0.9676], ["O", 0.9993, 0.4961, 0.569], ["O", 0.134, 0.7917, 0.8571], ["O", 0.2856, 0.3258, 0.6097], ["Ba", 0.8174, 0.8901, 0.7755], ["Ti", 0.4481, 0.6687, 0.8252], ["Ti", 0.9133, 0.5735, 0.6435], ["O", 0.3394, 0.1793, 0.5675], ["O", 0.8167, 0.5068, 0.9144], ["Ti", 0.1869, 0.1628, 0.5871], ["O", 0.2716, 0.1525, 0.8245], ["O", 0.8301, 0.5208, 0.6099], ["O", 0.3368, 0.1699, 0.968], ["O", 0.3305, 0.6668, 0.9666], ["O", 0.672, 0.8307, 0.967], ["O", 0.1275, 0.817, 0.5677], ["Ba", 0.683, 0.9817, 0.6039], ["O", 0.8261, 0.8415, 0.9047], ["O", 0.4844, 0.9835, 0.5708], ["Ba", 0.1133, 0.473, 0.9344], ["O", 0.4938, 0.671, 0.8591], ["Ti", 0.5818, 0.4306, 0.6809], ["Ba", 0.8335, 0.5284, 0.7943], ["O", 0.3186, 0.641, 0.5678], ["Ba", 0.1812, 0.0583, 0.8744], ["Ba", 0.5289, 0.3177, 0.6111], ["O", 0.3567, 0.4862, 0.812], ["Ba", 0.403, 0.87, 0.878], ["Ti", 0.3645, 0.8284, 0.946], ["Ba", 0.8853, 0.2384, 0.6615], ["Ba", 0.8214, 0.8274, 0.6759], ["O", 0.056, 0.5352, 0.6457], ["O", 0.9814, 0.7623, 0.6433], ["Ba", 0.518, 0.3395, 0.843], ["O", 0.507, 0.8543, 0.9236], ["O", 0.3555, 0.7877, 0.8257], ["Ba", 0.1759, 0.1247, 0.6562], ["O", 0.968, 0.0061, 0.8244], ["O", 0.6696, 0.9902, 0.7561], ["Ti", 0.1809, 0.1771, 0.9539], ["O", 0.5622, 0.3818, 0.715], ["O", 0.1757, 0.0217, 0.7011], ["O", 0.8332, 0.1975, 0.9674], ["O", 0.1677, 0.3294, 0.9686], ["Ba", 0.7759, 0.7952, 0.8544], ["O", 0.5536, 0.5829, 0.6793], ["Ba", 0.9223, 0.5283, 0.8707], ["Ba", 0.4872, 0.9965, 0.7861], ["Ti", 0.8334, 0.3604, 0.5884], ["Ba", 0.0965, 0.3439, 0.8022], ["Ba", 0.6963, 0.3707, 0.9506], ["O", 0.4208, 0.1125, 0.8749], ["Ba", 0.8455, 0.452, 0.7247], ["O", 0.1702, 0.0315, 0.6094], ["O", 0.0172, 0.4421, 0.7631], ["O", 0.7498, 0.1901, 0.7073], ["Ti", 0.3404, 0.5031, 0.5902], ["O", 0.7607, 0.2485, 0.6165], ["O", 0.1298, 0.3105, 0.679], ["Ba", 0.5923, 0.6487, 0.9286], ["O", 0.1765, 0.3376, 0.5678], ["O", 0.9849, 0.5051, 0.9684], ["O", 0.4936, 0.5057, 0.5699], ["O", 0.6004, 0.2973, 0.799], ["Ba", 0.1177, 0.2039, 0.7236], ["O", 0.7979, 0.6595, 0.7537], ["Ba", 0.4231, 0.3073, 0.7698], ["O", 0.4949, 0.0, 0.9671], ["O", 0.1284, 0.6185, 0.7171], ["Ti", 0.1647, 0.7431, 0.8248]]}, "structure_after_r2scan": {"lattice_angstrom": [[9.228, 5.328, 0.0], [-9.228, 5.328, 0.0], [0.0, 0.0, 51.094]], "sites_fractional": [["Si", 0.004, 0.5008, 0.5374], ["Si", 0.1609, 0.8314, 0.5376], ["Si", 0.9991, 0.0078, 0.5359], ["Si", 0.1672, 0.3352, 0.536], ["Si", 0.3328, 0.6636, 0.5367], ["Si", 0.3316, 0.1653, 0.5353], ["Si", 0.4978, 0.4982, 0.5371], ["Si", 0.6705, 0.8344, 0.5377], ["Si", 0.4951, 0.9979, 0.539], ["Si", 0.6639, 0.33, 0.5358], ["Si", 0.8323, 0.6666, 0.5289], ["Si", 0.8317, 0.1702, 0.537], ["C", 0.1667, 0.6674, 0.5247], ["C", 0.3296, 0.9975, 0.5246], ["C", 0.1671, 0.1686, 0.5233], ["C", 0.3343, 0.4996, 0.5236], ["C", 0.5008, 0.8328, 0.5256], ["C", 0.4999, 0.3337, 0.5244], ["C", 0.664, 0.6644, 0.524], ["C", 0.8319, 0.0032, 0.5243], ["C", 0.6631, 0.1646, 0.5243], ["C", 0.8344, 0.4992, 0.5244], ["C", 0.9973, 0.8368, 0.5239], ["C", 0.0001, 0.3345, 0.5242], ["Si", 0.1673, 0.6667, 0.4876], ["Si", 0.333, 0.9989, 0.4877], ["Si", 0.1665, 0.1673, 0.4869], ["Si", 0.3334, 0.4995, 0.4871], ["Si", 0.5003, 0.8339, 0.4881], ["Si", 0.4995, 0.3329, 0.4872], ["Si", 0.6651, 0.6661, 0.4865], ["Si", 0.8327, 0.0013, 0.4874], ["Si", 0.6652, 0.1652, 0.4875], ["Si", 0.8338, 0.4991, 0.4865], ["Si", 0.0002, 0.8348, 0.4864], ["Si", 0.0005, 0.3336, 0.4874], ["C", 0.1667, 0.5, 0.4749], ["C", 0.3333, 0.8333, 0.4749], ["C", 0.1667, 1.0, 0.4749], ["C", 0.3333, 0.3333, 0.4749], ["C", 0.5, 0.6667, 0.4749], ["C", 0.5, 0.1667, 0.4749], ["C", 0.6667, 0.5, 0.4749], ["C", 0.8333, 0.8333, 0.4749], ["C", 0.6667, 1.0, 0.4749], ["C", 0.8333, 0.3333, 0.4749], ["C", 0.0, 0.6667, 0.4749], ["C", 0.0, 0.1667, 0.4749], ["Si", 0.1667, 0.5, 0.4378], ["Si", 0.3333, 0.8333, 0.4378], ["Si", 0.1667, 1.0, 0.4378], ["Si", 0.3333, 0.3333, 0.4378], ["Si", 0.5, 0.6667, 0.4378], ["Si", 0.5, 0.1667, 0.4378], ["Si", 0.6667, 0.5, 0.4378], ["Si", 0.8333, 0.8333, 0.4378], ["Si", 0.6667, 1.0, 0.4378], ["Si", 0.8333, 0.3333, 0.4378], ["Si", 0.0, 0.6667, 0.4378], ["Si", 0.0, 0.1667, 0.4378], ["C", 0.1667, 0.6667, 0.4254], ["C", 0.3333, 0.0, 0.4254], ["C", 0.1667, 0.1667, 0.4254], ["C", 0.3333, 0.5, 0.4254], ["C", 0.5, 0.8333, 0.4254], ["C", 0.5, 0.3333, 0.4254], ["C", 0.6667, 0.6667, 0.4254], ["C", 0.8333, 0.0, 0.4254], ["C", 0.6667, 0.1667, 0.4254], ["C", 0.8333, 0.5, 0.4254], ["C", 0.0, 0.8333, 0.4254], ["C", 0.0, 0.3333, 0.4254], ["Si", 0.1667, 0.6667, 0.3885], ["Si", 0.3333, 0.0, 0.3885], ["Si", 0.1667, 0.1667, 0.3885], ["Si", 0.3333, 0.5, 0.3885], ["Si", 0.5, 0.8333, 0.3885], ["Si", 0.5, 0.3333, 0.3885], ["Si", 0.6667, 0.6667, 0.3885], ["Si", 0.8333, 0.0, 0.3885], ["Si", 0.6667, 0.1667, 0.3885], ["Si", 0.8333, 0.5, 0.3885], ["Si", 0.0, 0.8333, 0.3885], ["Si", 0.0, 0.3333, 0.3885], ["C", 1.0, 0.5, 0.3763], ["C", 0.1667, 0.8333, 0.3763], ["C", 0.0, 0.0, 0.3763], ["C", 0.1667, 0.3333, 0.3763], ["C", 0.3333, 0.6667, 0.3763], ["C", 0.3333, 0.1667, 0.3763], ["C", 0.5, 0.5, 0.3763], ["C", 0.6667, 0.8333, 0.3763], ["C", 0.5, 1.0, 0.3763], ["C", 0.6667, 0.3333, 0.3763], ["C", 0.8333, 0.6667, 0.3763], ["C", 0.8333, 0.1667, 0.3763], ["Si", 1.0, 0.5, 0.3392], ["Si", 0.1667, 0.8333, 0.3392], ["Si", 0.0, 0.0, 0.3392], ["Si", 0.1667, 0.3333, 0.3392], ["Si", 0.3333, 0.6667, 0.3392], ["Si", 0.3333, 0.1667, 0.3392], ["Si", 0.5, 0.5, 0.3392], ["Si", 0.6667, 0.8333, 0.3392], ["Si", 0.5, 1.0, 0.3392], ["Si", 0.6667, 0.3333, 0.3392], ["Si", 0.8333, 0.6667, 0.3392], ["Si", 0.8333, 0.1667, 0.3392], ["C", 0.1667, 0.6667, 0.3269], ["C", 0.3333, 0.0, 0.3269], ["C", 0.1667, 0.1667, 0.3269], ["C", 0.3333, 0.5, 0.3269], ["C", 0.5, 0.8333, 0.3269], ["C", 0.5, 0.3333, 0.3269], ["C", 0.6667, 0.6667, 0.3269], ["C", 0.8333, 0.0, 0.3269], ["C", 0.6667, 0.1667, 0.3269], ["C", 0.8333, 0.5, 0.3269], ["C", 0.0, 0.8333, 0.3269], ["C", 0.0, 0.3333, 0.3269], ["H", 0.1667, 0.6667, 0.3059], ["H", 0.3333, 0.0, 0.3059], ["H", 0.1667, 0.1667, 0.3059], ["H", 0.3333, 0.5, 0.3059], ["H", 0.5, 0.8333, 0.3059], ["H", 0.5, 0.3333, 0.3059], ["H", 0.6667, 0.6667, 0.3059], ["H", 0.8333, 0.0, 0.3059], ["H", 0.6667, 0.1667, 0.3059], ["H", 0.8333, 0.5, 0.3059], ["H", 0.0, 0.8333, 0.3059], ["H", 0.0, 0.3333, 0.3059], ["Si", 0.0018, 0.5022, 1.0], ["Si", 0.1722, 0.8342, 0.9989], ["Si", 0.9992, 0.9989, 0.9996], ["Si", 0.167, 0.335, 0.001], ["Si", 0.3352, 0.6675, 0.9994], ["Si", 0.3341, 0.1637, 0.0003], ["Si", 0.5008, 0.4995, 0.9982], ["Si", 0.6684, 0.8338, 0.9987], ["Si", 0.4983, 0.0002, 0.9995], ["Si", 0.6657, 0.3325, 0.0099], ["Si", 0.8262, 0.6625, 0.9983], ["Si", 0.8366, 0.1728, 0.9986], ["C", 0.1686, 0.6673, 0.0122], ["C", 0.3342, 0.0007, 0.0128], ["C", 0.1674, 0.1663, 0.0122], ["C", 0.335, 0.5009, 0.0117], ["C", 0.5013, 0.8346, 0.0117], ["C", 0.4982, 0.3324, 0.0127], ["C", 0.6649, 0.6661, 0.012], ["C", 0.8346, 0.0031, 0.0113], ["C", 0.6668, 0.1651, 0.0126], ["C", 0.8335, 0.5006, 0.013], ["C", 0.9994, 0.8307, 0.0104], ["C", 0.0014, 0.3355, 0.0125], ["Si", 0.1676, 0.6667, 0.0489], ["Si", 0.3328, 0.9994, 0.0492], ["Si", 0.1662, 0.1658, 0.0491], ["Si", 0.334, 0.5012, 0.0488], ["Si", 0.4997, 0.833, 0.0487], ["Si", 0.4985, 0.3332, 0.0502], ["Si", 0.6661, 0.667, 0.0486], ["Si", 0.8339, 0.0006, 0.0485], ["Si", 0.6666, 0.1648, 0.0501], ["Si", 0.8345, 0.5014, 0.0501], ["Si", 0.9995, 0.8328, 0.0483], ["Si", 0.0007, 0.3336, 0.0491], ["C", 0.1667, 0.5, 0.0615], ["C", 0.3333, 0.8333, 0.0615], ["C", 0.1667, 1.0, 0.0615], ["C", 0.3333, 0.3333, 0.0615], ["C", 0.5, 0.6667, 0.0615], ["C", 0.5, 0.1667, 0.0615], ["C", 0.6667, 0.5, 0.0615], ["C", 0.8333, 0.8333, 0.0615], ["C", 0.6667, 1.0, 0.0615], ["C", 0.8333, 0.3333, 0.0615], ["C", 0.0, 0.6667, 0.0615], ["C", 0.0, 0.1667, 0.0615], ["Si", 0.1667, 0.5, 0.0986], ["Si", 0.3333, 0.8333, 0.0986], ["Si", 0.1667, 1.0, 0.0986], ["Si", 0.3333, 0.3333, 0.0986], ["Si", 0.5, 0.6667, 0.0986], ["Si", 0.5, 0.1667, 0.0986], ["Si", 0.6667, 0.5, 0.0986], ["Si", 0.8333, 0.8333, 0.0986], ["Si", 0.6667, 1.0, 0.0986], ["Si", 0.8333, 0.3333, 0.0986], ["Si", 0.0, 0.6667, 0.0986], ["Si", 0.0, 0.1667, 0.0986], ["C", 0.1667, 0.6667, 0.1109], ["C", 0.3333, 0.0, 0.1109], ["C", 0.1667, 0.1667, 0.1109], ["C", 0.3333, 0.5, 0.1109], ["C", 0.5, 0.8333, 0.1109], ["C", 0.5, 0.3333, 0.1109], ["C", 0.6667, 0.6667, 0.1109], ["C", 0.8333, 0.0, 0.1109], ["C", 0.6667, 0.1667, 0.1109], ["C", 0.8333, 0.5, 0.1109], ["C", 0.0, 0.8333, 0.1109], ["C", 0.0, 0.3333, 0.1109], ["Si", 0.1667, 0.6667, 0.1478], ["Si", 0.3333, 0.0, 0.1478], ["Si", 0.1667, 0.1667, 0.1478], ["Si", 0.3333, 0.5, 0.1478], ["Si", 0.5, 0.8333, 0.1478], ["Si", 0.5, 0.3333, 0.1478], ["Si", 0.6667, 0.6667, 0.1478], ["Si", 0.8333, 0.0, 0.1478], ["Si", 0.6667, 0.1667, 0.1478], ["Si", 0.8333, 0.5, 0.1478], ["Si", 0.0, 0.8333, 0.1478], ["Si", 0.0, 0.3333, 0.1478], ["C", 1.0, 0.5, 0.1601], ["C", 0.1667, 0.8333, 0.1601], ["C", 0.0, 0.0, 0.1601], ["C", 0.1667, 0.3333, 0.1601], ["C", 0.3333, 0.6667, 0.1601], ["C", 0.3333, 0.1667, 0.1601], ["C", 0.5, 0.5, 0.1601], ["C", 0.6667, 0.8333, 0.1601], ["C", 0.5, 1.0, 0.1601], ["C", 0.6667, 0.3333, 0.1601], ["C", 0.8333, 0.6667, 0.1601], ["C", 0.8333, 0.1667, 0.1601], ["Si", 1.0, 0.5, 0.1971], ["Si", 0.1667, 0.8333, 0.1971], ["Si", 0.0, 0.0, 0.1971], ["Si", 0.1667, 0.3333, 0.1971], ["Si", 0.3333, 0.6667, 0.1971], ["Si", 0.3333, 0.1667, 0.1971], ["Si", 0.5, 0.5, 0.1971], ["Si", 0.6667, 0.8333, 0.1971], ["Si", 0.5, 1.0, 0.1971], ["Si", 0.6667, 0.3333, 0.1971], ["Si", 0.8333, 0.6667, 0.1971], ["Si", 0.8333, 0.1667, 0.1971], ["C", 0.1667, 0.6667, 0.2095], ["C", 0.3333, 0.0, 0.2095], ["C", 0.1667, 0.1667, 0.2095], ["C", 0.3333, 0.5, 0.2095], ["C", 0.5, 0.8333, 0.2095], ["C", 0.5, 0.3333, 0.2095], ["C", 0.6667, 0.6667, 0.2095], ["C", 0.8333, 0.0, 0.2095], ["C", 0.6667, 0.1667, 0.2095], ["C", 0.8333, 0.5, 0.2095], ["C", 0.0, 0.8333, 0.2095], ["C", 0.0, 0.3333, 0.2095], ["H", 0.1667, 0.6667, 0.2304], ["H", 0.3333, 0.0, 0.2304], ["H", 0.1667, 0.1667, 0.2304], ["H", 0.3333, 0.5, 0.2304], ["H", 0.5, 0.8333, 0.2304], ["H", 0.5, 0.3333, 0.2304], ["H", 0.6667, 0.6667, 0.2304], ["H", 0.8333, 0.0, 0.2304], ["H", 0.6667, 0.1667, 0.2304], ["H", 0.8333, 0.5, 0.2304], ["H", 0.0, 0.8333, 0.2304], ["H", 0.0, 0.3333, 0.2304], ["O", 0.0617, 0.0334, 0.7727], ["Ti", 0.6824, 0.9485, 0.7182], ["Ba", 0.8042, 0.0187, 0.932], ["O", 0.1489, 0.1817, 0.9201], ["Ba", 0.8946, 0.8018, 0.5987], ["Ba", 0.1074, 0.8133, 0.7437], ["O", 0.2511, 0.6851, 0.7649], ["Ba", 0.5285, 0.5816, 0.7294], ["O", 0.1996, 0.8417, 0.9677], ["O", 0.3604, 0.0169, 0.7511], ["O", 0.0462, 0.5127, 0.8237], ["Ba", 0.1937, 0.7103, 0.6033], ["O", 0.0997, 0.8078, 0.8017], ["O", 0.2346, 0.7538, 0.9208], ["O", 0.2674, 0.4188, 0.748], ["O", 0.8296, 0.189, 0.5688], ["O", 0.7473, 0.5179, 0.842], ["O", 0.5417, 0.8103, 0.698], ["O", 0.0104, 0.0283, 0.5676], ["O", 0.6749, 0.3353, 0.568], ["Ba", 0.4191, 0.0254, 0.704], ["O", 0.496, 0.4772, 0.9673], ["O", 0.4438, 0.2041, 0.6605], ["Ti", 0.1649, 0.5209, 0.7469], ["O", 0.0129, 0.0123, 0.9668], ["O", 0.3792, 0.6129, 0.6169], ["O", 0.8298, 0.9116, 0.7148], ["Ti", 0.0977, 0.9852, 0.8049], ["O", 0.8276, 0.9471, 0.6368], ["Ba", 0.9929, 0.7531, 0.9327], ["O", 0.7522, 0.451, 0.6702], ["O", 0.6931, 0.8252, 0.5685], ["Ba", 0.2606, 0.5191, 0.6697], ["O", 0.6027, 0.7565, 0.815], ["O", 0.8077, 0.6353, 0.9673], ["O", 0.995, 0.4915, 0.5696], ["O", 0.1047, 0.7471, 0.8582], ["O", 0.2888, 0.3228, 0.6097], ["Ba", 0.7789, 0.825, 0.7774], ["Ti", 0.4376, 0.6511, 0.8325], ["Ti", 0.8924, 0.5395, 0.6429], ["O", 0.3293, 0.1734, 0.5674], ["O", 0.8719, 0.4674, 0.9154], ["Ti", 0.1793, 0.1588, 0.5875], ["O", 0.2541, 0.142, 0.8159], ["O", 0.8217, 0.507, 0.6092], ["O", 0.3327, 0.1676, 0.9679], ["O", 0.3389, 0.6716, 0.9667], ["O", 0.6763, 0.8345, 0.9674], ["O", 0.1264, 0.8173, 0.5682], ["Ba", 0.6372, 0.947, 0.603], ["O", 0.8336, 0.8274, 0.9051], ["O", 0.4871, 0.9962, 0.5704], ["Ba", 0.1102, 0.473, 0.9328], ["O", 0.49, 0.6706, 0.8662], ["Ti", 0.5529, 0.3669, 0.6793], ["Ba", 0.8127, 0.4708, 0.7938], ["O", 0.3222, 0.6385, 0.5683], ["Ba", 0.1436, 0.0338, 0.874], ["Ba", 0.4997, 0.2503, 0.6092], ["O", 0.3501, 0.4632, 0.8229], ["Ba", 0.3937, 0.8678, 0.8797], ["Ti", 0.3703, 0.8356, 0.947], ["Ba", 0.8625, 0.1898, 0.6591], ["Ba", 0.7591, 0.7643, 0.6715], ["O", 0.0332, 0.4952, 0.6425], ["O", 0.9677, 0.7305, 0.6448], ["Ba", 0.4868, 0.3057, 0.8403], ["O", 0.5169, 0.871, 0.9244], ["O", 0.34, 0.7619, 0.8287], ["Ba", 0.1461, 0.0618, 0.6587], ["O", 0.9568, 0.9645, 0.8266], ["O", 0.6323, 0.9097, 0.7524], ["Ti", 0.1777, 0.1754, 0.9535], ["O", 0.5405, 0.3197, 0.7132], ["O", 0.1667, 0.9862, 0.7044], ["O", 0.8309, 0.1927, 0.9675], ["O", 0.1644, 0.3266, 0.9684], ["Ba", 0.7666, 0.7542, 0.8568], ["O", 0.5093, 0.5095, 0.6782], ["Ba", 0.8989, 0.4664, 0.8677], ["Ba", 0.4706, 0.9398, 0.7857], ["Ti", 0.8241, 0.3439, 0.5881], ["Ba", 0.1179, 0.3262, 0.8003], ["Ba", 0.7096, 0.3559, 0.9506], ["O", 0.3846, 0.0973, 0.8738], ["Ba", 0.8227, 0.3964, 0.7228], ["O", 0.1675, 0.0284, 0.6098], ["O", 0.9883, 0.3982, 0.7623], ["O", 0.7339, 0.1325, 0.7064], ["Ti", 0.3466, 0.4957, 0.59], ["O", 0.743, 0.2281, 0.6157], ["O", 0.1018, 0.2567, 0.6775], ["Ba", 0.5761, 0.6524, 0.931], ["O", 0.1772, 0.3371, 0.5681], ["O", 0.9889, 0.5059, 0.9688], ["O", 0.497, 0.5023, 0.5694], ["O", 0.5817, 0.2372, 0.7978], ["Ba", 0.0788, 0.1525, 0.7236], ["O", 0.7408, 0.5874, 0.7555], ["Ba", 0.4112, 0.2486, 0.7673], ["O", 0.4975, 0.0075, 0.9678], ["O", 0.1118, 0.556, 0.7151], ["Ti", 0.1465, 0.7068, 0.8265]]}, "definitions": "The barrier for holes is the channel's valence edge less the insulator's, and that for electrons is the insulator's conduction edge less the channel's. By our own rule, the glass's valence edge passes over one filled level for every 20 anions, which in oxides usually puts it 0.2 to 0.7 eV under the highest, and with nitrogen can put it further. Its conduction edge passes over up to as many empty levels that are spread over fewer than ten atoms.", "run_times": ["r²SCAN and HSE06 on the channel's crystal (8 atoms): 8 s on 16 vCPUs (Intel Xeon).", "melt, quench and vibrations of the glass with PET-MAD, 6 runs (92 atoms): 1,592 to 2,067 s each on 4 vCPUs (AMD EPYC).", "r²SCAN relaxation of the glass in the DFT code, 6 runs (92 atoms): 388 to 968 s each on 16 vCPUs (Intel Xeon).", "levels of the glass in the DFT code, once with HSE06 and twice with dielectric-dependent PBE0, 6 runs (92 atoms): 387 to 538 s each on 16 vCPUs (Intel Xeon).", "melt and quench of the insulator on the channel with PET-MAD, 10 runs (272 atoms): 1,308 to 2,145 s each on 16 vCPUs (AMD EPYC).", "r²SCAN relaxation of the stack in the DFT code, 10 runs (368 atoms): 304 to 616 s each on 16 vCPUs (Intel Xeon)."]}